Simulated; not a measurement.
{"material": "K₀.₅Na₀.₅TaO₃/KTaO₃ on SrTiO₃(001)", "family": "junctions of perovskite oxides", "design": {"substrate": "SrTiO3", "face": "001", "first": "K0.5Na0.5TaO3", "second": "KTaO3"}, "junction": "K₀.₅Na₀.₅TaO₃/KTaO₃ on SrTiO₃(001)", "structure": "perovskite", "substrate": "SrTiO₃", "face": "(001)", "method": {"program": "dft", "version": "0.2.0 for most permittivities and relaxations of superlattices", "settings": "PAW at 520 eV. Each layer is relaxed in r²SCAN as a strained bulk crystal. Its band edges are those of a dielectric-dependent hybrid, which is PBE0 with its share of exact exchange set once to the inverse of the layer's electronic permittivity in r²SCAN. r²SCAN adds the shifts from a finer k-mesh and from spin–orbit coupling. The potentials at the atoms of an r²SCAN superlattice line up the two layers, whose middles are held while the interfaces relax, and the barriers are the mean of its two interfaces'."}, "check_against_measurements": {"summary": "The barrier for holes was compared with five measured junctions (Schafranek et al., 2011; Treske et al., 2015; Baniecki et al., 2017; Kim et al., 2019; Hoffmann et al., 2026), which are too few for a verdict. Two of the five are photoemission values that their authors think 0.3 and 0.4 eV too small, and two more junctions were left out since laboratories disagree. Its mean error was 0.58 eV in a value, more than the measured values' mean size of 0.34 eV, and 0.43 eV in a change between two junctions, which beats predicting no change (0.73 eV) only through one of the five. Two barriers calculated as 1.1 eV were measured as 0.16 and 0.30 eV, and one calculated as −0.54 eV as 0.15 eV. HSE06, which hadn't been chosen beforehand, did better on the same five, with 0.37 eV in a value and 0.16 eV in a change. The barrier for electrons did worse than predicting no change, with a mean error of 1.2 eV on six junctions, whose values were derived from valence offsets and gaps, or from tunnelling fits that their authors call underestimates (Kim et al., 2017 and 2019; Cho et al., 2021). Alloys and the gaps are unchecked.", "properties": {"barrier for holes": {"bar": "missed, with too few cases, an error in a change of 0.43 eV, against a bar of 0.35 and 0.73 for predicting no change, and an error in a value of 0.58 eV, against a bar of 0.17", "least_change_taken_as_resolved": "0.75 eV"}}, "failed": {"barrier for electrons": "an error in a change of 0.83 eV, against a bar of 0.13 and 0.27 for predicting no change"}}, "warnings": "An alloy is one small ordered cell, the interfaces are undoped, and the atoms don't vibrate. Whether a layer could be grown, or would relax its strain, separate or take another structure, is untested. Each bulk layer keeps a centre of inversion, so a ferroelectric is calculated unpolarised. The superlattice's free planes can polarise. In five junctions with a titanate, barring their moves in the plane changed the r²SCAN line-up by up to 0.05 eV. Relaxed in the DFT code's r²SCAN, eleven alloys' lattice constants lay from 0.1% below to 0.8% above the interpolated ones, so an alloy's strains can be out by that much. Two B cations in equal amounts are in rock-salt order, whose gap may be far from a random alloy's. The layers share an AO plane at one interface and a BO₂ plane at the other, and the barriers are the mean of the two. Those planes leave no charge even where the cations' valences differ, so any electron gas is left out.", "definitions": "The barrier for electrons is the second layer's conduction edge less the first's, and that for holes is the first's valence edge less the second's. Of the four methods, the last is the result, and the only one that the check against measurements speaks of. The substrate only sets the lattice in the plane. Strain is positive under tension, against a lattice that in an alloy is interpolated linearly between calculated ones.", "barriers_from_the_first_layer_into_the_second_eV": {"r²SCAN": {"electrons": -0.155, "holes": 0.03}, "HSE06": {"electrons": -0.166, "holes": 0.046}, "dielectric-dependent hybrid": {"electrons": -0.174, "holes": 0.024}, "that hybrid with spin–orbit coupling": {"electrons": -0.173, "holes": 0.018}}, "calculated_alignment": "between straddling and staggered, as one barrier is under 0.1 eV", "layers": [{"material": "K₀.₅Na₀.₅TaO₃", "is_an_ordered_model_of_an_alloy": true, "strains_along_the_cell_vectors_in_the_plane_percent": [-0.77, -0.77], "principal_strains_in_the_plane_percent": [-0.77, -0.77], "strain_along_the_growth_percent": 1.34, "mean_bonds_A": {"Ta–O": 1.974}, "mean_B_O_B_angles_degrees": {"in the plane": 168.3, "across the plane": 180.0}, "electronic_permittivity_r2scan": 4.78, "share_of_exact_exchange": 0.209, "orbitals_of_the_edges_r2scan": {"valence": {"O 2p": 0.999}, "conduction": {"O 2p": 0.012, "Ta 5d": 0.988}}, "gap_eV": {"r²SCAN": 2.805, "HSE06": 3.76, "dielectric-dependent hybrid": 4.149, "that hybrid with spin–orbit coupling": 4.009}, "structure_before_relaxing_A": {"symbols": ["O", "O", "O", "O", "O", "O", "O", "O", "O", "O", "O", "O", "Ta", "Ta", "Ta", "Ta", "K", "Na", "K", "Na"], "cell": [[5.524, 0.0, 0.0], [0.0, 5.524, 0.0], [0.0, 0.0, 7.909714]], "positions": [[1.2429, 1.5191, -0.197741], [4.0049, 1.2429, 0.197741], [1.5191, 4.2811, -0.197741], [4.2811, 4.0049, 0.197741], [0.276203, 0.0, 1.977429], [2.485797, 2.762, 1.977429], [1.5191, 1.2429, 4.152598], [4.2811, 1.5191, 3.757116], [1.2429, 4.0049, 4.152598], [4.0049, 4.2811, 3.757116], [-0.276203, 0.0, 5.932286], [3.038203, 2.762, 5.932286], [0.0, 0.0, 0.0], [2.762, 2.762, 0.0], [0.0, 0.0, 3.954857], [2.762, 2.762, 3.954857], [2.762, 0.0, 1.977429], [0.0, 2.762, 1.977429], [2.762, 0.0, 5.932286], [0.0, 2.762, 5.932286]]}, "structure_after_relaxing_A": {"symbols": ["O", "O", "O", "O", "O", "O", "O", "O", "O", "O", "O", "O", "Ta", "Ta", "Ta", "Ta", "K", "Na", "K", "Na"], "cell": [[5.524, 0.0, 0.0], [0.0, 5.524, 0.0], [0.0, -4e-05, 7.978553]], "positions": [[1.226007, 1.535953, 7.9787], [4.015701, 1.253702, -0.0001], [1.508299, 4.270257, 7.978653], [4.297993, 3.988006, -0.000147], [-0.000165, -1e-05, 1.994638], [2.762197, 2.76199, 1.994638], [1.508299, 1.253682, 3.989176], [4.297993, 1.535973, 3.989424], [1.226007, 3.987986, 3.989129], [4.015701, 4.270278, 3.989376], [5.524165, -3e-05, 5.983914], [2.761803, 2.76197, 5.983914], [0.0, 0.0, -0.0], [2.762, 2.762, -0.0], [0.0, -2e-05, 3.989276], [2.762, 2.76198, 3.989276], [2.761964, -1e-05, 1.994638], [-5e-05, 2.76199, 1.994638], [2.762036, -3e-05, 5.983914], [5e-05, 2.76197, 5.983914]]}}, {"material": "KTaO₃", "is_an_ordered_model_of_an_alloy": false, "strains_along_the_cell_vectors_in_the_plane_percent": [-2.11, -2.11], "principal_strains_in_the_plane_percent": [-2.11, -2.11], "strain_along_the_growth_percent": 0.8, "mean_bonds_A": {"Ta–O": 1.972}, "mean_B_O_B_angles_degrees": {"in the plane": 179.8, "across the plane": 180.0}, "electronic_permittivity_r2scan": 4.86, "share_of_exact_exchange": 0.206, "orbitals_of_the_edges_r2scan": {"valence": {"O 2p": 0.999}, "conduction": {"Ta 5d": 1.0}}, "gap_eV": {"r²SCAN": 2.68, "HSE06": 3.64, "dielectric-dependent hybrid": 3.999, "that hybrid with spin–orbit coupling": 3.854}, "structure_before_relaxing_A": {"symbols": ["O", "O", "O", "O", "O", "O", "O", "O", "O", "O", "O", "O", "Ta", "Ta", "Ta", "Ta", "K", "K", "K", "K"], "cell": [[5.524, 0.0, 0.0], [0.0, 5.524, 0.0], [0.0, 0.0, 8.082705]], "positions": [[1.2429, 1.5191, -0.202078], [4.0049, 1.2429, 0.202078], [1.5191, 4.2811, -0.202078], [4.2811, 4.0049, 0.202078], [0.276186, 0.0, 2.020676], [2.485814, 2.762, 2.020676], [1.2429, 1.5191, 4.24343], [4.0049, 1.2429, 3.839274], [1.5191, 4.2811, 4.24343], [4.2811, 4.0049, 3.839274], [-0.276186, 0.0, 6.062029], [3.038186, 2.762, 6.062029], [0.0, 0.0, 0.0], [2.762, 2.762, 0.0], [0.0, 0.0, 4.041352], [2.762, 2.762, 4.041352], [2.762, 0.0, 2.020676], [0.0, 2.762, 2.020676], [2.762, 0.0, 6.062029], [0.0, 2.762, 6.062029]]}, "structure_after_relaxing_A": {"symbols": ["O", "O", "O", "O", "O", "O", "O", "O", "O", "O", "O", "O", "Ta", "Ta", "Ta", "Ta", "K", "K", "K", "K"], "cell": [[5.524, 0.0, 0.0], [0.0, 5.524, 0.0], [0.0, 0.0, 8.043456]], "positions": [[1.378832, 1.383162, 8.042561], [4.140832, 1.378838, 0.000896], [1.383168, 4.145162, 8.042561], [4.145168, 4.140838, 0.000896], [0.00083, 0.000186, 2.010864], [2.76117, 2.762186, 2.010864], [1.378832, 1.383162, 4.022624], [4.140832, 1.378838, 4.020832], [1.383168, 4.145162, 4.022624], [4.145168, 4.140838, 4.020832], [5.52317, -0.000186, 6.032592], [2.76283, 2.761814, 6.032592], [0.0, 0.0, -0.0], [2.762, 2.762, -0.0], [0.0, 0.0, 4.021728], [2.762, 2.762, 4.021728], [2.761977, -3e-06, 2.010864], [2.3e-05, 2.761997, 2.010864], [2.762023, 3e-06, 6.032592], [-2.3e-05, 2.762003, 6.032592]]}}], "superlattice": {"thicknesses_A": {"K₀.₅Na₀.₅TaO₃": 21.9, "KTaO₃": 26.1}, "atoms_held": [1, 3, 6, 8, 11, 14, 17, 20, 23, 26, 29, 31, 34, 36, 39, 42, 45, 48, 51, 53, 56, 59, 63, 66, 70, 73, 76, 79, 82, 85, 89, 92, 95, 98, 102, 105, 108, 111, 115, 118], "structure_before_relaxing_A": {"symbols": ["O", "O", "O", "O", "O", "O", "O", "O", "O", "O", "O", "O", "O", "O", "O", "O", "O", "O", "O", "O", "O", "O", "O", "O", "O", "O", "O", "O", "O", "O", "O", "O", "O", "Ta", "Ta", "Ta", "Ta", "Ta", "Ta", "Ta", "Ta", "Ta", "Ta", "Ta", "K", "K", "K", "Na", "Na", "Na", "K", "K", "Na", "Na", "Na", "O", "O", "O", "O", "O", "O", "O", "O", "O", "O", "O", "O", "O", "O", "O", "O", "O", "O", "O", "O", "O", "O", "O", "O", "O", "O", "O", "O", "O", "O", "O", "O", "O", "O", "O", "O", "O", "O", "O", "Ta", "Ta", "Ta", "Ta", "Ta", "Ta", "Ta", "Ta", "Ta", "Ta", "Ta", "Ta", "Ta", "K", "K", "K", "K", "K", "K", "K", "K", "K", "K", "K", "K", "K"], "cell": [[5.524, 0.0, 0.0], [0.0, 5.524, 0.0], [0.0, -0.00011, 48.082253]], "positions": [[1.226007, 1.535993, 0.000147], [1.226007, 1.535953, 7.9787], [1.226007, 1.535913, 15.957253], [4.015701, 1.253662, 7.978453], [4.015701, 1.253622, 15.957006], [1.508299, 4.270297, 0.0001], [1.508299, 4.270257, 7.978653], [1.508299, 4.270217, 15.957206], [4.297993, 3.987966, 7.978406], [4.297993, 3.987926, 15.956959], [5.523835, 5.52399, 1.994638], [5.523835, 5.52395, 9.973191], [5.523835, 5.52391, 17.951744], [2.762197, 2.76199, 1.994638], [2.762197, 2.76195, 9.973191], [2.762197, 2.76191, 17.951744], [1.508299, 1.253682, 3.989176], [1.508299, 1.253642, 11.967729], [1.508299, 1.253602, 19.946282], [4.297993, 1.535973, 3.989424], [4.297993, 1.535933, 11.967977], [4.297993, 1.535893, 19.94653], [1.226007, 3.987986, 3.989129], [1.226007, 3.987946, 11.967682], [1.226007, 3.987906, 19.946235], [4.015701, 4.270278, 3.989376], [4.015701, 4.270238, 11.967929], [4.015701, 4.270198, 19.946482], [0.000165, 5.52397, 5.983914], [0.000165, 5.52393, 13.962467], [2.761803, 2.76197, 5.983914], [2.761803, 2.76193, 13.962467], [2.761803, 2.76189, 21.94102], [0.0, 0.0, 0.0], [0.0, 5.52396, 7.978553], [0.0, 5.52392, 15.957106], [2.762, 2.76196, 7.978553], [2.762, 2.76192, 15.957106], [0.0, 5.52398, 3.989276], [0.0, 5.52394, 11.967829], [0.0, 5.5239, 19.946382], [2.762, 2.76198, 3.989276], [2.762, 2.76194, 11.967829], [2.762, 2.7619, 19.946382], [2.761964, 5.52399, 1.994638], [2.761964, 5.52395, 9.973191], [2.761964, 5.52391, 17.951744], [5.52395, 2.76199, 1.994638], [5.52395, 2.76195, 9.973191], [5.52395, 2.76191, 17.951744], [2.762036, 5.52397, 5.983914], [2.762036, 5.52393, 13.962467], [5e-05, 2.76197, 5.983914], [5e-05, 2.76193, 13.962467], [5e-05, 2.76189, 21.94102], [1.378832, 1.383052, 23.95099], [1.378832, 1.383052, 31.994446], [1.378832, 1.383052, 40.037902], [4.140832, 1.378728, 23.952781], [4.140832, 1.378728, 31.996237], [4.140832, 1.378728, 40.039693], [4.140832, 1.378838, 0.000896], [1.383168, 4.145052, 23.95099], [1.383168, 4.145052, 31.994446], [1.383168, 4.145052, 40.037902], [4.145168, 4.140728, 23.952781], [4.145168, 4.140728, 31.996237], [4.145168, 4.140728, 40.039693], [4.145168, 4.140838, 0.000896], [0.00083, 7.6e-05, 25.962749], [0.00083, 7.6e-05, 34.006205], [0.00083, 7.6e-05, 42.049661], [2.76117, 2.762076, 25.962749], [2.76117, 2.762076, 34.006205], [2.76117, 2.762076, 42.049661], [1.378832, 1.383052, 27.974509], [1.378832, 1.383052, 36.017965], [1.378832, 1.383052, 44.061421], [4.140832, 1.378728, 27.972717], [4.140832, 1.378728, 36.016173], [4.140832, 1.378728, 44.059629], [1.383168, 4.145052, 27.974509], [1.383168, 4.145052, 36.017965], [1.383168, 4.145052, 44.061421], [4.145168, 4.140728, 27.972717], [4.145168, 4.140728, 36.016173], [4.145168, 4.140728, 44.059629], [5.52317, 5.523704, 21.941021], [5.52317, 5.523704, 29.984477], [5.52317, 5.523704, 38.027933], [5.52317, 5.523704, 46.071389], [2.76283, 2.761704, 29.984477], [2.76283, 2.761704, 38.027933], [2.76283, 2.761704, 46.071389], [0.0, 5.52389, 23.951885], [0.0, 5.52389, 31.995341], [0.0, 5.52389, 40.038797], [2.762, 2.76189, 23.951885], [2.762, 2.76189, 31.995341], [2.762, 2.76189, 40.038797], [2.762, 2.762, -0.0], [0.0, 5.52389, 27.973613], [0.0, 5.52389, 36.017069], [0.0, 5.52389, 44.060525], [2.762, 2.76189, 27.973613], [2.762, 2.76189, 36.017069], [2.762, 2.76189, 44.060525], [2.761977, 5.523887, 25.962749], [2.761977, 5.523887, 34.006205], [2.761977, 5.523887, 42.049661], [2.3e-05, 2.761887, 25.962749], [2.3e-05, 2.761887, 34.006205], [2.3e-05, 2.761887, 42.049661], [2.762023, 5.523893, 21.941021], [2.762023, 5.523893, 29.984477], [2.762023, 5.523893, 38.027933], [2.762023, 5.523893, 46.071389], [5.523977, 2.761893, 29.984477], [5.523977, 2.761893, 38.027933], [5.523977, 2.761893, 46.071389]]}, "structure_after_relaxing_A": {"symbols": ["O", "O", "O", "O", "O", "O", "O", "O", "O", "O", "O", "O", "O", "O", "O", "O", "O", "O", "O", "O", "O", "O", "O", "O", "O", "O", "O", "O", "O", "O", "O", "O", "O", "Ta", "Ta", "Ta", "Ta", "Ta", "Ta", "Ta", "Ta", "Ta", "Ta", "Ta", "K", "K", "K", "Na", "Na", "Na", "K", "K", "Na", "Na", "Na", "O", "O", "O", "O", "O", "O", "O", "O", "O", "O", "O", "O", "O", "O", "O", "O", "O", "O", "O", "O", "O", "O", "O", "O", "O", "O", "O", "O", "O", "O", "O", "O", "O", "O", "O", "O", "O", "O", "O", "Ta", "Ta", "Ta", "Ta", "Ta", "Ta", "Ta", "Ta", "Ta", "Ta", "Ta", "Ta", "Ta", "K", "K", "K", "K", "K", "K", "K", "K", "K", "K", "K", "K", "K"], "cell": [[5.524, 0.0, 0.0], [0.0, 5.524, 0.0], [0.0, -0.00011, 48.082253]], "positions": [[1.326895, 1.435447, 0.024033], [1.226007, 1.535953, 7.9787], [1.225209, 1.536754, 15.958861], [4.015701, 1.253662, 7.978453], [4.014843, 1.252777, 15.958768], [1.422631, 4.185157, 0.000765], [1.508299, 4.270257, 7.978653], [1.509267, 4.271199, 15.958971], [4.297993, 3.987966, 7.978406], [4.298822, 3.987144, 15.958684], [5.523906, 5.524016, 1.996156], [5.523835, 5.52395, 9.973191], [5.523857, 5.523938, 17.955232], [2.762639, 2.762317, 1.996165], [2.762197, 2.76195, 9.973191], [2.762045, 2.761865, 17.955232], [1.511888, 1.249834, 3.988106], [1.508299, 1.253642, 11.967729], [1.511289, 1.250402, 19.952524], [4.302015, 1.539326, 3.988508], [4.297993, 1.535933, 11.967977], [4.30128, 1.539247, 19.951917], [1.222561, 3.983865, 3.988363], [1.226007, 3.987946, 11.967682], [1.222435, 3.984403, 19.951738], [4.012693, 4.273034, 3.988675], [4.015701, 4.270238, 11.967929], [4.012392, 4.273297, 19.952532], [0.000217, 5.523671, 5.983638], [0.000165, 5.52393, 13.962467], [2.761958, 2.761735, 5.983646], [2.761803, 2.76193, 13.962467], [2.76181, 2.761796, 21.946133], [0.00039, -0.00332, 0.00199], [0.0, 5.52396, 7.978553], [1.7e-05, 5.52394, 15.959296], [2.762, 2.76196, 7.978553], [2.761993, 2.761943, 15.959294], [-0.000115, 5.523384, 3.989279], [0.0, 5.52394, 11.967829], [-0.000122, 5.523794, 19.952053], [2.76191, 2.761387, 3.989296], [2.762, 2.76194, 11.967829], [2.761891, 2.761818, 19.95205], [2.762085, 5.522594, 1.980122], [2.761964, 5.52395, 9.973191], [2.76195, 5.523911, 17.955407], [5.523558, 2.758161, 2.0153], [5.52395, 2.76195, 9.973191], [5.523857, 2.761845, 17.953679], [2.76201, 5.523874, 5.984186], [2.762036, 5.52393, 13.962467], [0.000424, 2.762633, 5.98598], [5e-05, 2.76193, 13.962467], [-0.000134, 2.76169, 21.926938], [1.331263, 1.430471, 23.9219], [1.378832, 1.383052, 31.994446], [1.380942, 1.380709, 40.038536], [4.10532, 1.343248, 23.941994], [4.140832, 1.378728, 31.996237], [4.142965, 1.380622, 40.038995], [4.102476, 1.340949, 0.001158], [1.418656, 4.180585, 23.941927], [1.383168, 4.145052, 31.994446], [1.381051, 4.142711, 40.038324], [4.192496, 4.093244, 23.922047], [4.145168, 4.140728, 31.996237], [4.143038, 4.142617, 40.039044], [4.195223, 4.091138, 0.022843], [1.9e-05, -0.000219, 25.956482], [0.00083, 7.6e-05, 34.006205], [0.000138, -0.000579, 42.049682], [2.761731, 2.761763, 25.95648], [2.76117, 2.762076, 34.006205], [2.761855, 2.76164, 42.04968], [1.383884, 1.3779, 27.968572], [1.378832, 1.383052, 36.017965], [1.383898, 1.377599, 44.061469], [4.145641, 1.383524, 27.969189], [4.140832, 1.378728, 36.016173], [4.145709, 1.383185, 44.060051], [1.378256, 4.140139, 27.969662], [1.383168, 4.145052, 36.017965], [1.378344, 4.139824, 44.06037], [4.140026, 4.145756, 27.968109], [4.145168, 4.140728, 36.016173], [4.140074, 4.145428, 44.061781], [5.523832, 5.523734, 21.946131], [5.523403, 5.523898, 29.982008], [5.52317, 5.523704, 38.027933], [5.524079, 5.524088, 46.071679], [2.762602, 2.761894, 29.982008], [2.76283, 2.761704, 38.027933], [2.761855, 2.761626, 46.071668], [-0.000115, 5.523749, 23.94292], [0.0, 5.52389, 31.995341], [-4.9e-05, 5.52364, 40.039157], [2.76185, 2.761765, 23.942918], [2.762, 2.76189, 31.995341], [2.762041, 2.761655, 40.039179], [2.762118, 2.758771, 0.002036], [-8.3e-05, 5.523835, 27.969639], [0.0, 5.52389, 36.017069], [6.6e-05, 5.523277, 44.061019], [2.761984, 2.761833, 27.96964], [2.762, 2.76189, 36.017069], [2.762015, 2.761268, 44.06106], [2.76191, 5.523793, 25.956685], [2.761977, 5.523887, 34.006205], [2.761978, 5.523494, 42.049749], [-0.000121, 2.761756, 25.952959], [2.3e-05, 2.761887, 34.006205], [-2.4e-05, 2.761444, 42.049971], [2.761903, 5.523835, 21.962761], [2.761973, 5.523912, 29.982285], [2.762023, 5.523893, 38.027933], [2.762197, 5.522872, 46.071324], [5.524067, 2.761913, 29.982051], [5.523977, 2.761893, 38.027933], [5.523913, 2.760986, 46.075321]]}}, "run_times": ["r²SCAN relaxation of a strained layer in the DFT code, 4 runs (20 atoms): 23 to 56 s each on 16 vCPUs (AMD EPYC, Intel Xeon).", "r²SCAN bands and permittivity of a strained layer in the DFT code, 2 runs (20 atoms): 89 to 101 s each on 16 vCPUs (AMD EPYC, Intel Xeon).", "r²SCAN, HSE06, dielectric-dependent hybrid and spin–orbit levels of a strained layer in the DFT code, 2 runs (20 atoms): 134 to 190 s each on 16 vCPUs (Intel Xeon).", "r²SCAN relaxation of the superlattice (120 atoms): 313 s on 16 vCPUs (Intel Xeon)."]}